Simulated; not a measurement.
{"formula": "Tl5Se2Br", "space_group": "I4/mcm", "property": "spin–orbit splittings at the band edges", "method": {"name": "r²SCAN with spin–orbit coupling", "program": "dft", "known_error": "In our tests on 11 semiconductors with no atom heavier than tellurium, r²SCAN's split-off energies were typically 5% under the measured ones (in Carrier and Wei, arXiv:cond-mat/0403409), while its gaps are usually too narrow, and its spin splittings have had only one test against measurement (Sakano et al., arXiv:1205.3005)."}, "notes": ["The bands, and so the gap, were made self-consistent with spin–orbit coupling, with no atom moved.", "The crystal has an inversion, which with time reversal keeps every level twofold, so no band's spins are split.", "The remaining notes are on the crystal's structure and ground state.", "The ground state's two gaps alone don't show whether spin–orbit coupling has inverted the bands.", "With spin–orbit coupling a gap in r²SCAN+rVV10 is usually too narrow, unless the bands are inverted, so it needn't be nearer the real one than the gap without."], "caution": "Some of these results are doubtful; see the notes after them.", "values": {"r²SCAN_gap_without_the_coupling_eV": 0.45, "r²SCAN_gap_with_the_coupling_eV": 0.31, "valence_top_at": "Γ", "conduction_bottom_at": "Γ", "valence_spin_splitting_meV": 0, "valence_spin_splitting_coefficient_α_eV_Å": 0, "conduction_spin_splitting_meV": 0, "conduction_spin_splitting_coefficient_α_eV_Å": 0}, "structure": {"cell": {"a": 8.618, "c": 12.935}, "sites": [["Tl", "4c", 0, 0, 0], ["Tl", "16l", 0.1472, 0.6472, 0.1461], ["Se", "8h", 0.3421, 0.8421, 0], ["Br", "4a", 0, 0, 0.25]], "relaxed_in": "r²SCAN+rVV10", "starting_structure": "a calculated one from the Materials Project"}, "ground_state": {"method": "r²SCAN+rVV10", "program": "dft", "energy_above_hull_meV_per_atom": 0, "magnetic_order": "none"}, "notes_on_the_results": {"notes": ["In so narrow a gap the coupling may have inverted the bands, which this calculation doesn't check.", "Without the coupling, neither edge is a threefold level that lies clear of the other bands, so no split-off energy is given.", "The remaining notes are on the crystal's structure and ground state.", "In r²SCAN+rVV10, a gap as narrow as this crystal's is often half the real one, or less."]}, "run_times": {"this_property": ["r²SCAN single point, 2 runs (16 atoms): 15 s (75 k-points) and 18 s (3×3×3 k-mesh) on 4 vCPUs (AMD EPYC).", "r²SCAN single point with band energies (16 atoms, 75 k-points, bands at 49 k-points): 15 s on 16 vCPUs (AMD EPYC).", "r²SCAN single point with band energies (16 atoms, 75 k-points, bands at 3 k-points): 17 s on 4 vCPUs (AMD EPYC).", "r²SCAN+SOC single point with band energies (16 atoms, 75 k-points, with a search for the band edges over many further k-points): 28 s on 16 vCPUs (AMD EPYC).", "Together these used 15 vCPU-minutes."]}}